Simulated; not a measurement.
{"material": "amorphous SiO₂/largely crystalline HfO₂ with an oxide layer of 75% Ce and 25% Dy", "family": "dipole layers between amorphous silica and largely crystalline hafnia", "design": {"dopant": "Ce", "codopant": "Dy", "share": 25}, "added_cations_1e14_per_cm2": {"Ce": 5.44, "Dy": 1.81}, "method": "Learned potentials made this structure. NEP89 quenched the two films, and PET-MAD relaxed them, and then, with every mass set to 25 u, melted the middle of the stack at 5000 K, held it at 3200 K for 4.5 ps, cooled it to 1400 K in 9 ps and then to 100 K, and relaxed it. r²SCAN in our DFT code at 500 eV (PAW, Γ point, dipole correction) then relaxed it for up to 12 steps, towards 0.12 eV/Å. Atoms tagged 0 stayed where the potentials put them, and those tagged 2 moved as one body. The undoped stacks' and crystalline oxides' values were calculated beforehand in our DFT code, with the same PAW files. A threshold shift is the vacuum step of a blank, which is the same stack with a layer of HfO₂, less this stack's. The learned potential is poor for open 4f shells, so it melted Y in place of Dy, and only the DFT relaxation tells the two apart. There Dy is trivalent, with its 4f electrons held in the core, so their levels are left out of the gap.", "check_against_measurements": "This method missed its check: for six elements, differences between mean shifts were 0.32 V off, where 0.25 was allowed and predicting no change gives 0.44. That supports a large change's direction, and not its size. The other quantities are unchecked. No measured shift was compared for Ce. Measured with Dy alone, in other stacks: about −0.25 V from a 1 nm cap, of which an unknown share reached the interface (Van Elshocht et al., Journal of Vacuum Science and Technology B 27, 209, 2009).", "limits": "There is no silicon channel, gate metal or fixed charge, and the layer was put at the interface by hand. The potentials have no explicit long-range electrostatics. PET-MAD's energies favour large dipoles more than r²SCAN's do, so it probably exaggerates differences between layers. The slab's free faces can set its gap. The melt's height is fixed by an assumed volume for each oxide, which the added thickness mostly repeats.", "note": "This is one small glass. Its step scatters from glass to glass by 0.6 to 1.2 V, depending on the layer, so only the mean of many is a prediction. A state's shares are as our DFT code divides it among the atoms, and another division would give other shares.", "caution": "Some of these results are doubtful; see the notes after them.", "zero_of_the_shifts": "The blank only adds HfO₂ to HfO₂, which should shift nothing, yet its vacuum step lies 0.26 ± 0.05 V from that of the stack with no layer, for an unknown cause. So the zero of these shifts is unsure by about that much, and those from the blank were mostly more negative than the measured ones.", "threshold_shift_of_all_cells_V": {"mean": -0.391, "standard_error": 0.057, "cells": 126, "mean_from_the_stack_with_no_layer": -0.13}, "r2SCAN": {"vacuum_step_hafnia_less_silica_eV": -1.749, "slab_gap_eV": 1.394, "highest_filled_state_shares": {"Si": 0.02, "O": 0.9, "Hf": 0.01, "Ce": 0.07, "Dy": 0.0}, "lowest_empty_state_shares": {"Si": 0.0, "O": 0.03, "Hf": 0.0, "Ce": 0.97, "Dy": 0.0}, "threshold_shift_V": -0.272, "largest_force_left_eV_per_angstrom": 0.063, "dopants": {"Ce": {"effective_coordination_number": 4.95, "oxygen_bond_angstrom": 2.228, "share_of_its_oxygens_on_Si": 0.43, "share_of_its_oxygens_on_Hf": 0.61}, "Dy": {"effective_coordination_number": 6.64, "oxygen_bond_angstrom": 2.339, "share_of_its_oxygens_on_Si": 0.29, "share_of_its_oxygens_on_Hf": 0.79}}, "Si_O_Si_bridges": 40, "oxygens_on_one_Si": 16, "O_O_bonds": 0}, "structure_from_the_learned_potentials": {"cell_angstrom": [10.5, 10.5, 29.0], "elements": "Si O O Si O O Si O O O O O O O O O O O Si Si O Si O O O O Si Si O O Si O O Si Si O Si O Si Si O O O O Si Si O O O O O O O Si Si O O O Si Si Si O O Si O O O Si O O O Si O Hf Hf O Hf O O O Hf O O Hf O O O O O O Hf Hf Hf O O O O Hf O Hf Hf O O Hf Hf O O Hf O Hf Hf O Hf O Hf O Hf O O O O O Hf O O Hf O O O Hf O O O O O O O O O O O Hf O Hf O O O O O Ce Ce O Ce O Ce O O O Dy Dy O Ce O O Ce O O", "tags": "11011001011100100110111101100100010001010000011110010010001101101000101011122212211221222112121122221112122112222112111122112212112121122122111211111111111111111111111", "positions_angstrom": [[4.008, 9.68, 11.494], [3.262, 6.69, 9.74], [6.627, 9.704, 5.332], [9.288, 0.872, 10.546], [10.029, 7.256, 12.169], [6.718, 4.893, 7.526], [4.509, 2.993, 8.239], [5.878, 2.933, 9.094], [7.6, 8.615, 7.624], [2.506, 10.118, 11.9], [5.288, 5.708, 10.879], [8.036, 1.095, 11.505], [5.556, 5.339, 5.189], [1.045, 4.351, 5.85], [4.232, 9.93, 9.888], [8.348, 3.036, 8.189], [1.243, 9.675, 5.463], [7.57, 4.582, 10.148], [9.756, 7.527, 13.77], [0.204, 8.68, 6.239], [4.312, 8.062, 11.757], [5.23, 1.117, 13.79], [4.856, 0.522, 15.283], [9.133, 7.736, 9.715], [4.457, 6.346, 7.308], [10.415, 0.213, 11.61], [3.909, 6.509, 11.214], [7.862, 9.688, 6.409], [9.864, 2.401, 6.152], [1.175, 4.046, 10.792], [4.021, 10.445, 8.349], [7.293, 3.114, 5.741], [2.915, 6.08, 5.216], [0.864, 2.831, 9.8], [3.371, 5.82, 8.371], [4.822, 3.277, 6.66], [7.117, 3.914, 8.77], [9.051, 10.317, 9.325], [1.555, 5.878, 6.105], [6.762, 5.265, 11.355], [3.652, 4.265, 8.789], [3.831, 10.454, 5.228], [1.917, 5.953, 7.686], [3.85, 1.557, 8.438], [6.113, 4.17, 6.187], [1.461, 0.856, 11.702], [7.493, 6.694, 11.546], [6.045, 4.011, 15.465], [5.023, 10.394, 12.605], [1.891, 1.73, 6.081], [5.171, 9.845, 7.367], [1.768, 1.512, 10.231], [8.015, 0.734, 6.897], [0.844, 2.901, 6.586], [9.296, 6.043, 17.306], [9.223, 9.119, 5.731], [2.683, 10.059, 7.513], [0.941, 3.118, 8.199], [9.164, 8.887, 8.586], [8.745, 7.695, 11.281], [2.395, 0.167, 6.026], [8.242, 7.016, 14.118], [0.384, 6.937, 14.751], [8.362, 2.306, 6.718], [4.414, 2.462, 13.451], [4.749, 7.971, 5.309], [0.517, 7.113, 5.848], [4.431, 6.442, 5.694], [8.053, 8.983, 11.985], [0.293, 8.938, 7.846], [9.854, 2.277, 10.059], [5.069, 9.499, 5.768], [8.868, 5.691, 18.87], [5.93, 2.169, 19.678], [10.166, 1.701, 16.143], [3.707, 9.08, 21.992], [4.824, 7.331, 22.281], [6.19, 0.328, 23.753], [2.152, 4.336, 19.029], [3.706, 5.585, 21.992], [4.822, 0.33, 22.278], [9.867, 9.16, 14.074], [10.349, 3.792, 20.248], [7.488, 9.074, 23.381], [3.707, 2.082, 21.99], [5.051, 7.069, 20.158], [8.958, 5.577, 21.992], [6.234, 2.074, 21.794], [8.632, 0.324, 23.803], [5.007, 0.352, 20.189], [1.783, 4.148, 16.777], [2.239, 9.078, 23.385], [3.796, 5.527, 19.25], [3.383, 3.832, 23.804], [10.295, 7.456, 20.215], [8.139, 2.386, 16.446], [8.632, 3.823, 23.802], [4.822, 3.833, 22.278], [8.637, 7.326, 23.809], [7.484, 2.074, 23.379], [1.995, 8.926, 19.739], [9.422, 1.567, 14.246], [2.688, 4.642, 15.0], [2.237, 2.08, 23.38], [8.474, 0.162, 13.239], [0.941, 3.831, 23.754], [8.959, 9.074, 21.992], [0.539, 5.605, 19.635], [7.212, 9.587, 14.56], [10.076, 7.326, 22.284], [10.072, 3.826, 22.279], [0.988, 9.069, 21.801], [7.487, 5.575, 23.381], [0.416, 2.574, 17.824], [5.731, 9.063, 19.412], [3.388, 7.333, 23.811], [0.805, 1.944, 19.659], [2.248, 0.585, 19.27], [7.409, 7.822, 19.573], [7.201, 10.48, 18.854], [6.235, 9.072, 21.797], [6.195, 7.326, 23.755], [4.266, 7.651, 16.649], [0.453, 3.458, 15.423], [6.191, 3.829, 23.753], [2.236, 5.581, 23.384], [10.129, 0.408, 20.121], [0.984, 2.074, 21.796], [3.417, 5.952, 17.332], [6.931, 3.86, 17.262], [6.235, 5.576, 21.796], [2.316, 6.863, 19.786], [0.985, 5.574, 21.799], [4.748, 3.786, 20.139], [9.623, 4.322, 13.03], [3.383, 0.332, 23.803], [8.956, 2.073, 21.989], [7.304, 3.587, 19.328], [0.945, 7.325, 23.76], [0.941, 0.33, 23.754], [5.793, 8.87, 17.301], [7.024, 5.875, 19.794], [3.727, 8.893, 18.689], [10.073, 0.325, 22.279], [2.838, 8.806, 16.069], [3.202, 5.684, 12.398], [0.405, 5.642, 17.483], [5.057, 6.972, 14.922], [6.632, 4.543, 12.784], [4.523, 4.552, 14.062], [7.003, 0.309, 16.604], [8.407, 5.052, 16.391], [0.541, 8.779, 16.054], [5.745, 2.088, 17.691], [3.237, 0.579, 17.036], [9.217, 7.643, 17.099], [9.184, 10.399, 16.862], [5.885, 5.501, 18.22], [8.048, 3.485, 14.243], [9.127, 9.124, 18.977], [3.034, 2.558, 16.937], [6.441, 7.95, 13.558], [0.81, 8.949, 18.231], [1.497, 2.001, 12.818], [1.064, 4.132, 13.027], [6.838, 1.483, 13.865], [1.257, 0.432, 16.053]]}, "structure_after_r2SCAN": {"cell_angstrom": [10.5, 10.5, 29.0], "elements": "Si O O Si O O Si O O O O O O O O O O O Si Si O Si O O O O Si Si O O Si O O Si Si O Si O Si Si O O O O Si Si O O O O O O O Si Si O O O Si Si Si O O Si O O O Si O O O Si O Hf Hf O Hf O O O Hf O O Hf O O O O O O Hf Hf Hf O O O O Hf O Hf Hf O O Hf Hf O O Hf O Hf Hf O Hf O Hf O Hf O O O O O Hf O O Hf O O O Hf O O O O O O O O O O O Hf O Hf O O O O O Ce Ce O Ce O Ce O O O Dy Dy O Ce O O Ce O O", "tags": "11011001011100100110111101100100010001010000011110010010001101101000101011122212211221222112121122221112122112222112111122112212112121122122111211111111111111111111111", "positions_angstrom": [[4.033, 9.636, 11.469], [3.28, 6.683, 9.743], [6.627, 9.704, 5.332], [9.32, 0.852, 10.499], [10.06, 7.154, 12.024], [6.718, 4.893, 7.526], [4.509, 2.993, 8.239], [5.872, 2.951, 9.109], [7.6, 8.615, 7.624], [2.543, 10.093, 11.893], [5.288, 5.648, 10.93], [8.063, 1.059, 11.458], [5.556, 5.339, 5.189], [1.045, 4.351, 5.85], [4.247, 9.902, 9.874], [8.348, 3.036, 8.189], [1.243, 9.675, 5.463], [7.611, 4.577, 10.13], [9.823, 7.402, 13.628], [0.204, 8.68, 6.239], [4.324, 8.02, 11.747], [5.322, 1.026, 13.717], [4.938, 0.395, 15.191], [9.132, 7.672, 9.617], [4.457, 6.346, 7.308], [10.449, 0.187, 11.566], [3.911, 6.476, 11.213], [7.862, 9.688, 6.409], [9.864, 2.401, 6.152], [1.226, 4.035, 10.749], [4.021, 10.445, 8.349], [7.293, 3.114, 5.741], [2.915, 6.08, 5.216], [0.89, 2.811, 9.784], [3.371, 5.82, 8.371], [4.822, 3.277, 6.66], [7.117, 3.914, 8.77], [9.064, 10.291, 9.3], [1.555, 5.878, 6.105], [6.79, 5.231, 11.33], [3.652, 4.265, 8.789], [3.831, 10.454, 5.228], [1.917, 5.953, 7.686], [3.85, 1.557, 8.438], [6.113, 4.17, 6.187], [1.5, 0.841, 11.675], [7.483, 6.683, 11.478], [6.168, 3.878, 15.359], [5.106, 10.313, 12.538], [1.891, 1.73, 6.081], [5.171, 9.845, 7.367], [1.786, 1.482, 10.197], [8.015, 0.734, 6.897], [0.844, 2.901, 6.586], [9.446, 5.897, 17.117], [9.223, 9.119, 5.731], [2.683, 10.059, 7.513], [0.941, 3.118, 8.199], [9.166, 8.872, 8.545], [8.77, 7.633, 11.176], [2.395, 0.167, 6.026], [8.308, 6.933, 14.009], [0.49, 6.784, 14.544], [8.362, 2.306, 6.718], [4.507, 2.36, 13.354], [4.749, 7.971, 5.309], [0.517, 7.113, 5.848], [4.431, 6.442, 5.694], [8.118, 8.934, 11.883], [0.293, 8.938, 7.846], [9.879, 2.269, 10.05], [5.069, 9.499, 5.768], [9.004, 5.539, 18.672], [6.107, 1.99, 19.504], [10.301, 1.568, 15.966], [3.866, 8.908, 21.8], [4.983, 7.159, 22.089], [6.348, 0.156, 23.561], [2.301, 4.182, 18.849], [3.864, 5.413, 21.8], [4.981, 0.158, 22.086], [9.955, 9.031, 13.939], [10.501, 3.62, 20.05], [7.646, 8.902, 23.19], [3.866, 1.91, 21.798], [5.212, 6.903, 19.97], [9.116, 5.405, 21.801], [6.392, 1.902, 21.603], [8.79, 0.152, 23.611], [5.151, 0.186, 19.996], [1.914, 3.984, 16.627], [2.398, 8.906, 23.193], [3.959, 5.35, 19.084], [3.542, 3.66, 23.613], [10.47, 7.314, 20.006], [8.31, 2.26, 16.334], [8.79, 3.651, 23.61], [4.98, 3.661, 22.086], [8.795, 7.154, 23.617], [7.643, 1.902, 23.187], [2.123, 8.718, 19.571], [9.518, 1.496, 14.103], [2.78, 4.518, 14.865], [2.395, 1.908, 23.188], [8.562, 0.082, 13.139], [1.099, 3.659, 23.562], [9.117, 8.902, 21.8], [0.694, 5.437, 19.453], [7.325, 9.487, 14.465], [10.234, 7.154, 22.092], [10.23, 3.654, 22.087], [1.146, 8.897, 21.609], [7.646, 5.403, 23.19], [0.636, 2.368, 17.643], [5.884, 8.907, 19.231], [3.547, 7.161, 23.619], [0.961, 1.768, 19.491], [2.412, 0.422, 19.108], [7.567, 7.679, 19.382], [7.353, 10.341, 18.683], [6.394, 8.9, 21.605], [6.354, 7.154, 23.563], [4.39, 7.53, 16.534], [0.529, 3.367, 15.303], [6.349, 3.657, 23.561], [2.395, 5.409, 23.192], [10.279, 0.235, 19.93], [1.142, 1.902, 21.605], [3.568, 5.817, 17.177], [7.085, 3.725, 17.124], [6.393, 5.404, 21.604], [2.471, 6.687, 19.62], [1.143, 5.402, 21.607], [4.894, 3.602, 19.95], [9.672, 4.365, 12.965], [3.541, 0.16, 23.611], [9.115, 1.901, 21.797], [7.45, 3.444, 19.188], [1.104, 7.153, 23.568], [1.1, 0.158, 23.562], [5.938, 8.758, 17.118], [7.178, 5.734, 19.626], [3.873, 8.696, 18.504], [10.231, 0.153, 22.087], [2.974, 8.661, 15.895], [3.186, 5.662, 12.384], [0.552, 5.495, 17.307], [5.17, 6.846, 14.789], [6.726, 4.488, 12.746], [4.636, 4.443, 13.961], [7.148, 0.206, 16.448], [8.549, 4.918, 16.196], [0.687, 8.632, 15.852], [5.923, 1.945, 17.522], [3.297, 0.44, 16.87], [9.381, 7.497, 16.916], [9.335, 10.265, 16.691], [6.036, 5.351, 18.058], [8.181, 3.416, 14.159], [9.285, 8.976, 18.773], [3.229, 2.441, 16.75], [6.514, 7.875, 13.453], [0.993, 8.829, 18.027], [1.553, 1.983, 12.782], [1.13, 4.16, 12.955], [6.927, 1.379, 13.835], [1.388, 0.285, 15.795]]}, "notes_on_the_results": {"known_limit": "Where our DFT code holds a lanthanide's 4f shell in the core, it uses pslibrary's PAW files with an added f projector. That projector was set by agreement with VASP, so a repeat in VASP isn't wholly independent. "}, "run_times": ["melt and quench of 2 cells with the learned potential PET-MAD, 64 runs (167 atoms): 2,269 to 6,037 s each on 4 vCPUs (AMD EPYC, Intel Xeon).", "r²SCAN relaxation in our DFT code, 127 runs (167 atoms): 453 to 4,989 s each on 16 vCPUs (AMD EPYC, Intel Xeon).", "HSE06 single point in our DFT code, 4 runs (167 atoms): 740 to 1,771 s each on 16 vCPUs (Intel Xeon).", "r²SCAN relaxation in our DFT code, with no result as it passed its time limit: 21,604 s on 16 vCPUs (Intel Xeon)."]}